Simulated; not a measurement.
{"material": "amorphous C₅₇Si₃₂H₁₁ at 2.362 g/cm³", "family": "covalent amorphous films", "design": {"base": "C", "second": "Si", "second_percent": 32, "third": "H", "third_percent": 11, "fourth": null, "fourth_percent": 0, "packing": 90}, "nominal_atomic_percent": {"C": 57.0, "H": 11.0, "Si": 32.0}, "method": "One cell of this glass, which learned potentials quenched from the melt and DFT then relaxed. One cell's values scatter about the glass's. Springs hindered gas molecules from forming while it was hot, and where there is Si they also hinder any O from bonding to C or H. The density is an input. So fast a quench leaves far more dangling bonds than a real film has, and the composition may really crystallise or unmix. VASP then calculated the cells in r²SCAN+rVV10 at one k-point, without spin. A cell counts as relaxed if no force is over 0.15 eV/Å. A learned potential proposes how the ions follow a strain or a field, and directions in which it slides are pinned. That can leave one cell's modulus a fifth too high. The moduli are Voigt's averages, an upper bound. Neighbours are counted within 0.4 Å of the sum of their covalent radii but not across four-membered rings, and their means are over the atoms other than hydrogen. The mean bond length averages each kind of bond's median, and leaves out bonds to hydrogen. The formation energy is from the elements' crystals and molecules, whose runs had their own cutoff and k-meshes, with no correction. The electrons' responses are plain r²SCAN's. The spectrum is of independent electrons on a finer mesh, with the empty bands raised by HSE06's shift. The index is at 633 nm, from ε∞ in a finite field, with that spectrum's dispersion. A defect's absorption can pull a cell's index below √ε∞.", "check_against_measurements": {"summary": "Against measurements on deposited films, at their measured densities, this method's mean error, and its root-mean-square error in a change, were: Young's modulus 15% high and 31% (9 cases, and 4 with no value); index 31% high and 76% (10 cases, and 7 with no value); dielectric constant κ 4% low and 23% (13 cases, and 1 with no value). Over amorphous materials of all sorts, they were 1% high and 2% for 50 bond lengths, and 1% high and 13% for 53 coordination numbers. The index did no better than predicting no change. No formation energy or thermal conductivity was compared.", "properties": {"Young's modulus": {"bar": "missed, with an error in a change of 31%, against a bar of 22% and 143% for predicting no change", "least_change_taken_as_resolved": "37%"}, "dielectric constant κ": {"bar": "missed, with an error in a change of 23%, against a bar of 15% and 40% for predicting no change", "least_change_taken_as_resolved": "27%"}, "mean bond length": {"bar": "missed, with an error in a change of 2.7% among films, against a bar of 2% and 22% for predicting no change", "least_change_taken_as_resolved": "4%"}, "mean coordination number": {"bar": "missed, with an error in a change of 13% (15% among films), against a bar of 10% and 69% for predicting no change", "least_change_taken_as_resolved": "17%"}}, "failed": {"refractive index": "an error in a change of 76%, against a bar of 3.5% and 18% for predicting no change"}}, "atoms_in_the_cell": {"C": 62, "H": 12, "Si": 35}, "density_g_per_cm3": 2.362, "youngs_modulus_gpa": 194.898, "mean_coordination": 3.619, "mean_bond_length_angstrom": 1.803, "formation_energy_ev_per_atom": 0.325, "pressure_gpa": -0.301, "bulk_modulus_gpa": 123.431, "shear_modulus_gpa": 78.789, "hse06_gap_between_levels_at_gamma_ev": 0.254, "failures": ["It gave no response to a field. Its gap in r²SCAN is under 0.25 eV, which is too narrow for a finite field."], "structure_from_the_learned_potential": {"cubic_cell_side_angstrom": 10.694, "positions_angstrom": {"C": [[10.593, 8.328, 3.706], [0.067, 7.086, 4.207], [5.941, 2.926, 7.419], [10.35, 4.665, 8.924], [5.704, 4.803, 8.919], [4.77, 0.018, 6.174], [4.111, 7.516, 9.309], [6.941, 5.207, 6.874], [6.65, 9.021, 1.589], [2.859, 2.372, 5.493], [1.402, 7.255, 6.955], [2.812, 7.549, 2.969], [3.428, 1.636, 8.114], [6.529, 10.515, 1.387], [4.877, 1.913, 0.361], [10.005, 5.959, 4.579], [0.902, 1.65, 3.195], [8.843, 1.914, 6.089], [6.778, 0.623, 4.325], [6.031, 5.648, 7.831], [9.148, 9.692, 5.799], [1.399, 4.622, 3.584], [0.482, 8.295, 7.023], [0.273, 3.45, 8.492], [1.446, 9.962, 1.743], [6.425, 8.236, 7.002], [0.983, 5.928, 7.254], [5.891, 8.153, 0.821], [8.836, 8.462, 6.556], [0.534, 3.587, 0.778], [4.107, 5.188, 1.331], [5.396, 10.29, 9.111], [6.121, 3.389, 2.808], [9.34, 0.33, 3.063], [4.179, 0.872, 3.352], [9.995, 4.171, 0.605], [9.796, 3.685, 4.33], [8.803, 4.166, 5.219], [9.523, 4.72, 10.068], [9.62, 6.846, 8.279], [4.007, 5.295, 4.247], [7.057, 3.747, 6.793], [10.119, 0.682, 0.05], [9.826, 7.933, 7.357], [10.555, 5.811, 8.155], [5.332, 3.515, 8.65], [0.54, 0.723, 7.586], [1.88, 10.178, 5.02], [6.619, 6.341, 2.92], [2.374, 9.961, 0.687], [10.656, 4.773, 4.061], [8.505, 6.669, 9.117], [8.132, 3.248, 6.041], [1.219, 3.574, 7.403], [5.227, 8.587, 3.862], [7.795, 6.184, 6.193], [7.585, 7.643, 6.514], [3.8, 9.655, 0.963], [1.617, 4.738, 6.772], [8.39, 5.568, 9.971], [2.227, 10.369, 10.032], [8.805, 5.604, 5.335]], "H": [[2.786, 2.954, 1.929], [6.402, 1.971, 7.754], [3.058, 7.658, 9.073], [3.631, 5.308, 0.354], [7.214, 3.399, 2.727], [4.175, 6.611, 9.908], [9.378, 4.411, 1.472], [8.422, 10.255, 8.989], [1.091, 6.746, 4.139], [6.348, 4.584, 5.074], [7.714, 7.407, 9.065], [5.306, 2.665, 5.18]], "Si": [[3.181, 9.784, 6.444], [7.604, 0.406, 2.756], [1.926, 1.948, 7.073], [5.734, 6.382, 1.367], [10.005, 1.872, 4.231], [7.828, 0.371, 5.957], [5.34, 3.604, 1.155], [8.638, 0.905, 9.661], [2.595, 4.266, 5.121], [2.423, 1.098, 4.166], [9.094, 9.295, 3.965], [3.171, 7.555, 6.459], [1.414, 2.874, 10.037], [0.756, 0.526, 9.517], [1.386, 3.206, 2.364], [5.165, 10.327, 4.44], [5.577, 2.021, 3.877], [6.654, 5.03, 10.517], [4.259, 8.425, 2.246], [7.002, 8.097, 3.267], [3.965, 7.201, 4.442], [5.806, 4.979, 3.813], [3.462, 10.604, 8.689], [2.876, 5.652, 2.783], [6.308, 0.762, 10.351], [4.837, 8.907, 10.236], [0.395, 10.016, 6.276], [9.785, 1.891, 7.776], [6.14, 10.054, 7.329], [5.057, 7.174, 7.696], [1.574, 8.982, 3.3], [4.411, 1.862, 6.549], [4.62, 0.507, 1.593], [3.896, 2.612, 9.572], [0.046, 0.446, 1.797]]}}, "structure_relaxed_by_dft": {"cubic_cell_side_angstrom": 10.694, "positions_angstrom": {"C": [[10.616, 8.318, 3.719], [0.088, 7.076, 4.226], [5.979, 2.921, 7.43], [10.301, 4.647, 8.895], [5.693, 4.809, 8.94], [4.774, 0.02, 6.163], [4.12, 7.55, 9.28], [6.938, 5.202, 6.873], [6.598, 9.071, 1.62], [2.852, 2.377, 5.486], [1.405, 7.264, 6.973], [2.826, 7.536, 2.957], [3.425, 1.689, 8.098], [6.518, 10.556, 1.358], [4.881, 1.945, 0.336], [10.032, 5.947, 4.616], [0.906, 1.635, 3.165], [8.858, 1.899, 6.109], [6.781, 0.595, 4.319], [6.023, 5.641, 7.834], [9.157, 9.687, 5.807], [1.413, 4.62, 3.583], [0.477, 8.304, 7.036], [0.234, 3.444, 8.46], [1.454, 9.948, 1.74], [6.439, 8.251, 6.988], [0.963, 5.937, 7.26], [5.892, 8.188, 0.81], [8.847, 8.482, 6.594], [0.537, 3.597, 0.756], [4.115, 5.202, 1.316], [5.375, 10.321, 9.084], [6.145, 3.386, 2.797], [9.339, 0.312, 3.068], [4.174, 0.879, 3.352], [9.934, 4.051, 0.57], [9.829, 3.663, 4.363], [8.82, 4.15, 5.24], [9.474, 4.657, 10.046], [9.626, 6.877, 8.339], [4.034, 5.268, 4.245], [7.084, 3.74, 6.824], [10.075, 0.608, 0.056], [9.832, 7.967, 7.431], [10.548, 5.82, 8.178], [5.363, 3.507, 8.651], [0.542, 0.728, 7.605], [1.879, 10.172, 5.029], [6.66, 6.342, 2.93], [2.381, 9.966, 0.676], [10.673, 4.763, 4.082], [8.501, 6.677, 9.163], [8.155, 3.239, 6.066], [1.178, 3.585, 7.377], [5.197, 8.573, 3.893], [7.801, 6.175, 6.2], [7.6, 7.645, 6.516], [3.809, 9.675, 0.955], [1.604, 4.745, 6.759], [8.374, 5.556, 9.988], [2.227, 10.362, 10.018], [8.814, 5.591, 5.357]], "H": [[2.809, 2.983, 1.918], [6.403, 1.943, 7.734], [3.065, 7.727, 9.045], [3.646, 5.328, 0.33], [7.241, 3.378, 2.691], [4.17, 6.633, 9.869], [9.282, 4.221, 1.434], [8.329, 10.244, 8.922], [1.123, 6.742, 4.203], [6.423, 4.577, 5.071], [7.704, 7.413, 9.132], [5.33, 2.664, 5.189]], "Si": [[3.174, 9.803, 6.469], [7.6, 0.371, 2.745], [1.911, 1.958, 7.075], [5.746, 6.39, 1.377], [10.023, 1.838, 4.233], [7.829, 0.374, 5.936], [5.351, 3.616, 1.152], [8.637, 0.86, 9.656], [2.606, 4.262, 5.114], [2.417, 1.1, 4.156], [9.096, 9.273, 3.959], [3.161, 7.557, 6.446], [1.448, 2.902, 10.017], [0.772, 0.585, 9.564], [1.389, 3.208, 2.349], [5.153, 10.328, 4.432], [5.594, 2.014, 3.871], [6.637, 5.058, 10.511], [4.261, 8.445, 2.249], [6.95, 8.1, 3.297], [3.96, 7.175, 4.439], [5.861, 4.984, 3.825], [3.448, 10.65, 8.683], [2.89, 5.642, 2.77], [6.301, 0.795, 10.318], [4.837, 8.939, 10.222], [0.392, 10.048, 6.288], [9.774, 1.885, 7.789], [6.137, 10.073, 7.326], [5.071, 7.185, 7.686], [1.594, 8.991, 3.307], [4.412, 1.873, 6.528], [4.605, 0.533, 1.578], [3.869, 2.669, 9.566], [0.032, 0.413, 1.783]]}}, "run_times": ["melt and quenches on learned NEPs in LAMMPS, and an anneal on PET-MAD-S 1.6, 6 runs (107 to 110 atoms): 3,047 to 4,116 s each on 4 vCPUs (AMD EPYC, Intel Xeon).", "r²SCAN+rVV10 relaxation in VASP, 6 runs (107 to 110 atoms): 311 to 672 s each on 16 vCPUs (AMD EPYC, Intel Xeon).", "r²SCAN response to a field in VASP (109 atoms): 1,821 s on 16 vCPUs (AMD EPYC).", "r²SCAN+rVV10 force constants in VASP (109 atoms): 440 s on 16 vCPUs (Intel Xeon).", "r²SCAN+rVV10 elastic constants in VASP, 6 runs (107 to 110 atoms): 717 to 1,628 s each on 16 vCPUs (AMD EPYC).", "HSE06 levels in VASP, 4 runs (107 to 109 atoms): 78 to 796 s each on 16 vCPUs (AMD EPYC, Intel Xeon).", "r²SCAN optical spectrum in VASP, 4 runs (107 to 109 atoms): 407 to 624 s each on 16 vCPUs (AMD EPYC).", "r²SCAN response to a field in VASP, with no result, 3 runs: 38 to 58 s each on 16 vCPUs (AMD EPYC, Intel Xeon)."]}